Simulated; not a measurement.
{"material": "amorphous SiO₂/largely crystalline HfO₂ with an oxide layer of 50% Lu and 50% Mg", "family": "dipole layers between amorphous silica and largely crystalline hafnia", "design": {"dopant": "Mg", "codopant": "Lu", "share": 50}, "added_cations_1e14_per_cm2": {"Lu": 3.63, "Mg": 3.63}, "method": "Learned potentials made this structure. NEP89 quenched the two films, and PET-MAD relaxed them, and then, with every mass set to 25 u, melted the middle of the stack at 5000 K, held it at 3200 K for 4.5 ps, cooled it to 1400 K in 9 ps and then to 100 K, and relaxed it. r²SCAN at 500 eV (PAW, Γ point, dipole correction) then relaxed it for up to 12 steps, towards 0.12 eV/Å. Atoms tagged 0 stayed where the potentials put them, and those tagged 2 moved as one body. The undoped stacks' and crystalline oxides' values were calculated beforehand in the DFT code, with the same PAW files. A threshold shift is the vacuum step of a blank, which is the same stack with a layer of HfO₂, less this stack's.", "check_against_measurements": "This method missed its check: for six elements, differences between mean shifts were 0.32 V off, where 0.25 was allowed and predicting no change gives 0.44. That supports a large change's direction, and not its size. The other quantities are unchecked. No measured shift was compared for Lu.", "limits": "There is no silicon channel, gate metal or fixed charge, and the layer was put at the interface by hand. The potentials have no explicit long-range electrostatics. PET-MAD's energies favour large dipoles more than r²SCAN's do, so it probably exaggerates differences between layers. The slab's free faces can set its gap. The melt's height is fixed by an assumed volume for each oxide, which the added thickness mostly repeats.", "note": "This is one small glass. Its step scatters from glass to glass by 0.6 to 1.2 V, depending on the layer, so only the mean of many is a prediction. A state's shares are as the DFT code divides it among the atoms, and another division would give other shares.", "zero_of_the_shifts": "The blank only adds HfO₂ to HfO₂, which should shift nothing, yet its vacuum step lies 0.26 ± 0.05 V from that of the stack with no layer, for an unknown cause. So the zero of these shifts is unsure by about that much, and those from the blank were mostly more negative than the measured ones.", "threshold_shift_of_all_cells_V": {"mean": -0.289, "standard_error": 0.077, "cells": 128, "mean_from_the_stack_with_no_layer": -0.025}, "r2SCAN": {"vacuum_step_hafnia_less_silica_eV": -1.741, "slab_gap_eV": 3.99, "highest_filled_state_shares": {"O": 0.87, "Si": 0.02, "Hf": 0.01, "Mg": 0.01, "Lu": 0.09}, "lowest_empty_state_shares": {"O": 0.39, "Si": 0.0, "Hf": 0.61, "Mg": 0.0, "Lu": 0.0}, "threshold_shift_V": 0.157, "largest_force_left_eV_per_angstrom": 0.111, "dopants": {"Lu": {"effective_coordination_number": 4.94, "oxygen_bond_angstrom": 2.175, "share_of_its_oxygens_on_Si": 0.41, "share_of_its_oxygens_on_Hf": 0.53}, "Mg": {"effective_coordination_number": 3.63, "oxygen_bond_angstrom": 1.972, "share_of_its_oxygens_on_Si": 0.64, "share_of_its_oxygens_on_Hf": 0.43}}, "Si_O_Si_bridges": 39, "oxygens_on_one_Si": 18, "O_O_bonds": 0}, "structure_from_the_learned_potentials": {"cell_angstrom": [10.5, 10.5, 29.0], "elements": "O O Si O O O O Si O O O Si O O O Si O Si Si O O O O O O O Si O Si Si O O O Si O O Si O Si O Si O O O O Si O O Si O Si O O O O Si O O Si O O Si Si O O Si Si O Si Si O O O Hf O Hf O Hf Hf Hf Hf Hf O O O O O Hf O O O O O O O Hf O Hf O Hf O Hf O O Hf O Hf O Hf O O O Hf O O O O Hf O O O O O Hf O Hf Hf O O O Hf O Hf O O O O Hf O Hf O O O O Mg O Mg O O Lu O O Lu O O Mg Mg O O Lu Lu O", "tags": "011101100111100111110100110110010101000001100110000011000111101100001101111222121222221211121211222122211122121111222122121211211211111122222121111111111111111111", "positions_angstrom": [[8.967, 6.445, 8.458], [9.381, 10.427, 14.989], [1.601, 8.428, 14.738], [4.847, 7.071, 9.794], [9.405, 0.626, 8.344], [4.407, 1.436, 16.739], [9.291, 5.194, 10.642], [9.169, 3.607, 6.589], [5.308, 5.463, 5.63], [5.349, 3.456, 13.212], [6.068, 7.331, 12.858], [7.372, 7.923, 12.086], [4.829, 9.363, 11.245], [7.286, 8.563, 8.222], [1.901, 3.538, 7.871], [1.656, 1.653, 11.103], [8.7, 0.591, 10.87], [2.051, 4.285, 9.272], [9.785, 0.017, 9.79], [2.88, 9.212, 9.815], [4.008, 9.13, 7.71], [3.626, 4.74, 9.488], [6.119, 5.39, 8.063], [0.86, 5.498, 9.131], [6.083, 1.015, 11.406], [7.626, 9.508, 12.571], [3.455, 10.267, 8.706], [7.783, 4.666, 12.717], [4.662, 0.471, 10.875], [6.698, 5.622, 6.511], [3.082, 10.198, 5.549], [0.76, 0.566, 10.23], [2.336, 0.606, 7.882], [9.142, 0.618, 16.381], [7.866, 4.524, 6.164], [0.884, 1.858, 12.466], [9.377, 0.523, 6.717], [7.292, 7.122, 6.155], [1.704, 3.716, 6.268], [3.676, 7.601, 5.415], [1.979, 0.696, 6.287], [0.664, 8.052, 13.457], [8.712, 7.134, 12.686], [3.804, 6.419, 7.595], [4.608, 0.813, 9.229], [5.815, 4.457, 15.965], [7.748, 1.785, 13.113], [8.884, 2.026, 6.265], [8.414, 7.812, 9.132], [9.402, 3.874, 8.174], [4.685, 5.792, 8.786], [0.396, 0.261, 6.14], [1.732, 3.143, 10.375], [3.234, 1.137, 11.377], [2.661, 4.949, 5.705], [9.754, 5.168, 9.079], [0.123, 4.007, 5.907], [10.418, 5.112, 13.033], [6.453, 2.475, 13.898], [3.045, 7.228, 11.596], [7.528, 7.611, 10.508], [7.172, 8.71, 6.588], [9.046, 5.474, 12.259], [2.397, 4.361, 13.508], [8.358, 9.813, 6.219], [4.127, 9.036, 6.094], [3.829, 6.07, 6.012], [2.122, 2.226, 5.711], [3.877, 8.142, 10.616], [7.546, 0.595, 11.998], [5.762, 9.239, 5.922], [9.604, 8.882, 9.576], [2.009, 4.422, 17.851], [5.907, 0.18, 16.068], [2.178, 2.218, 15.187], [3.901, 9.388, 22.05], [0.399, 5.507, 23.53], [2.148, 1.552, 23.154], [2.648, 0.579, 16.18], [7.396, 4.144, 22.06], [5.636, 5.802, 19.39], [2.149, 6.804, 23.158], [9.139, 5.555, 21.579], [7.401, 7.952, 23.585], [9.137, 0.304, 21.567], [0.399, 7.95, 23.581], [3.838, 10.022, 19.834], [0.398, 4.141, 22.056], [2.282, 1.899, 18.117], [5.841, 9.853, 18.047], [5.073, 2.261, 19.071], [5.652, 8.274, 21.77], [4.192, 9.431, 16.042], [2.148, 5.554, 21.575], [7.646, 1.639, 19.4], [0.401, 8.231, 17.95], [7.396, 2.699, 23.583], [7.398, 9.39, 22.05], [9.145, 3.028, 21.767], [9.075, 5.766, 19.406], [9.148, 8.274, 21.766], [0.398, 9.389, 22.052], [7.393, 0.257, 23.525], [0.442, 4.359, 19.952], [7.294, 8.292, 17.954], [0.404, 9.569, 19.853], [9.144, 1.554, 23.153], [5.647, 3.028, 21.769], [1.95, 0.426, 19.489], [5.65, 5.556, 21.577], [2.887, 7.391, 14.603], [5.868, 5.799, 15.083], [0.416, 3.195, 18.237], [1.942, 9.852, 17.764], [3.9, 0.254, 23.523], [2.15, 3.025, 21.764], [0.399, 2.698, 23.576], [9.138, 0.372, 19.518], [5.646, 0.305, 21.565], [3.899, 7.949, 23.581], [7.327, 4.462, 19.96], [2.149, 8.275, 21.766], [6.841, 8.806, 15.857], [5.65, 6.803, 23.163], [7.536, 9.56, 19.876], [3.823, 3.226, 17.861], [5.647, 1.55, 23.153], [6.038, 4.481, 17.606], [3.899, 4.437, 19.667], [0.391, 0.257, 23.523], [5.858, 0.606, 19.569], [5.598, 7.183, 17.698], [2.18, 5.832, 19.401], [0.337, 6.84, 19.532], [7.61, 1.137, 16.648], [2.186, 7.242, 17.915], [7.396, 5.508, 23.541], [9.148, 6.805, 23.162], [3.896, 2.697, 23.583], [3.899, 4.141, 22.057], [2.146, 0.302, 21.57], [0.229, 1.654, 19.584], [3.899, 5.507, 23.532], [3.963, 6.959, 19.74], [3.676, 3.176, 14.267], [7.324, 6.934, 19.546], [9.441, 8.748, 14.08], [9.29, 9.948, 17.658], [4.262, 3.973, 15.982], [3.902, 8.496, 18.166], [5.618, 1.138, 14.336], [6.833, 3.356, 15.28], [0.736, 3.208, 13.917], [9.06, 7.263, 17.792], [0.539, 8.147, 15.955], [7.441, 3.265, 18.37], [6.091, 5.298, 13.127], [10.163, 1.839, 16.798], [9.184, 4.245, 18.032], [1.834, 6.284, 12.935], [5.097, 7.757, 14.886], [1.999, 9.977, 14.698]]}, "structure_after_r2SCAN": {"cell_angstrom": [10.5, 10.5, 29.0], "elements": "O O Si O O O O Si O O O Si O O O Si O Si Si O O O O O O O Si O Si Si O O O Si O O Si O Si O Si O O O O Si O O Si O Si O O O O Si O O Si O O Si Si O O Si Si O Si Si O O O Hf O Hf O Hf Hf Hf Hf Hf O O O O O Hf O O O O O O O Hf O Hf O Hf O Hf O O Hf O Hf O Hf O O O Hf O O O O Hf O O O O O Hf O Hf Hf O O O Hf O Hf O O O O Hf O Hf O O O O Mg O Mg O O Lu O O Lu O O Mg Mg O O Lu Lu O", "tags": "011101100111100111110100110110010101000001100110000011000111101100001101111222121222221211121211222122211122121111222122121211211211111122222121111111111111111111", "positions_angstrom": [[8.967, 6.445, 8.458], [9.573, 10.166, 14.98], [1.777, 8.204, 14.739], [4.87, 7.08, 9.771], [9.405, 0.626, 8.344], [4.603, 1.181, 16.734], [9.326, 5.15, 10.645], [9.169, 3.607, 6.589], [5.308, 5.463, 5.63], [5.477, 3.266, 13.254], [6.153, 7.166, 12.857], [7.428, 7.812, 12.085], [4.84, 9.338, 11.238], [7.286, 8.563, 8.222], [1.901, 3.538, 7.871], [1.691, 1.634, 11.101], [8.736, 0.51, 10.854], [2.047, 4.282, 9.272], [9.825, -0.009, 9.765], [2.881, 9.208, 9.813], [4.008, 9.13, 7.71], [3.626, 4.738, 9.488], [6.119, 5.39, 8.063], [0.86, 5.498, 9.131], [6.136, 0.954, 11.393], [7.648, 9.398, 12.542], [3.455, 10.267, 8.706], [7.902, 4.552, 12.735], [4.692, 0.45, 10.869], [6.698, 5.622, 6.511], [3.082, 10.198, 5.549], [0.787, 0.555, 10.222], [2.336, 0.606, 7.882], [9.349, 0.34, 16.381], [7.866, 4.524, 6.164], [0.944, 1.802, 12.487], [9.377, 0.523, 6.717], [7.292, 7.122, 6.155], [1.704, 3.716, 6.268], [3.676, 7.601, 5.415], [1.979, 0.696, 6.287], [0.809, 7.836, 13.484], [8.796, 7.044, 12.676], [3.804, 6.419, 7.595], [4.608, 0.813, 9.229], [6.011, 4.232, 15.969], [7.862, 1.63, 13.106], [8.884, 2.026, 6.265], [8.414, 7.812, 9.132], [9.402, 3.874, 8.174], [4.685, 5.792, 8.786], [0.396, 0.261, 6.14], [1.744, 3.132, 10.381], [3.27, 1.126, 11.38], [2.661, 4.949, 5.705], [9.754, 5.168, 9.079], [0.123, 4.007, 5.907], [10.525, 4.998, 13.019], [6.578, 2.27, 13.917], [3.069, 7.188, 11.551], [7.559, 7.548, 10.506], [7.172, 8.71, 6.588], [9.146, 5.374, 12.265], [2.518, 4.19, 13.553], [8.358, 9.813, 6.219], [4.127, 9.036, 6.094], [3.829, 6.07, 6.012], [2.122, 2.226, 5.711], [3.888, 8.134, 10.593], [7.589, 0.483, 11.971], [5.762, 9.239, 5.922], [9.631, 8.858, 9.551], [2.247, 4.152, 17.852], [6.113, -0.066, 16.06], [2.332, 2.014, 15.231], [4.15, 9.098, 22.045], [0.648, 5.217, 23.525], [2.397, 1.262, 23.148], [2.828, 0.346, 16.173], [7.645, 3.854, 22.055], [5.874, 5.53, 19.392], [2.398, 6.514, 23.153], [9.388, 5.264, 21.573], [7.65, 7.662, 23.58], [9.386, 0.014, 21.562], [0.648, 7.66, 23.576], [4.082, 9.74, 19.833], [0.647, 3.851, 22.05], [2.526, 1.639, 18.165], [6.086, 9.601, 18.033], [5.37, 1.996, 19.024], [5.901, 7.984, 21.764], [4.394, 9.192, 16.052], [2.397, 5.263, 21.57], [7.905, 1.356, 19.389], [0.637, 7.948, 17.968], [7.645, 2.409, 23.577], [7.647, 9.1, 22.045], [9.394, 2.738, 21.761], [9.302, 5.484, 19.388], [9.397, 7.984, 21.761], [0.646, 9.099, 22.046], [7.642, -0.033, 23.519], [0.692, 4.061, 19.949], [7.524, 8.018, 17.933], [0.64, 9.279, 19.851], [9.393, 1.264, 23.147], [5.896, 2.738, 21.764], [2.18, 0.146, 19.489], [5.899, 5.266, 21.571], [3.063, 7.173, 14.56], [6.054, 5.572, 15.088], [0.662, 2.911, 18.242], [2.16, 9.598, 17.763], [4.149, -0.036, 23.518], [2.399, 2.735, 21.758], [0.648, 2.407, 23.57], [9.377, 0.082, 19.514], [5.895, 0.015, 21.56], [4.148, 7.659, 23.575], [7.578, 4.176, 19.95], [2.398, 7.984, 21.761], [7.04, 8.557, 15.839], [5.899, 6.513, 23.158], [7.775, 9.279, 19.876], [4.063, 2.952, 17.855], [5.896, 1.26, 23.148], [6.267, 4.241, 17.602], [4.137, 4.144, 19.68], [0.64, -0.033, 23.518], [6.114, 0.336, 19.565], [5.831, 6.923, 17.7], [2.42, 5.544, 19.401], [0.564, 6.544, 19.538], [7.821, 0.879, 16.634], [2.419, 6.975, 17.947], [7.644, 5.217, 23.535], [9.396, 6.515, 23.157], [4.144, 2.407, 23.577], [4.148, 3.851, 22.052], [2.395, 0.012, 21.565], [0.46, 1.365, 19.589], [4.148, 5.217, 23.527], [4.206, 6.677, 19.749], [3.794, 2.985, 14.28], [7.558, 6.661, 19.54], [9.578, 8.542, 13.995], [9.491, 9.661, 17.648], [4.463, 3.741, 15.992], [4.135, 8.233, 18.175], [5.773, 0.914, 14.344], [7.017, 3.124, 15.29], [0.844, 3.084, 14.006], [9.287, 6.975, 17.789], [0.788, 7.883, 15.994], [7.664, 2.981, 18.354], [6.189, 5.112, 13.119], [10.394, 1.531, 16.821], [9.43, 3.96, 18.015], [1.976, 6.101, 12.89], [5.261, 7.527, 14.908], [2.189, 9.749, 14.696]]}, "run_times": ["melt and quench of 2 cells with the learned potential PET-MAD, 64 runs (162 atoms): 2,270 to 4,951 s each on 4 vCPUs (AMD EPYC, Intel Xeon).", "r²SCAN relaxation, 128 runs (162 atoms): 87 to 965 s each on 16 vCPUs (AMD EPYC, Intel Xeon).", "HSE06 single point, 4 runs (162 atoms): 624 to 1,263 s each on 16 vCPUs (AMD EPYC, Intel Xeon)."]}